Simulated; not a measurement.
{"formula": "Cs4PbO4", "space_group": "P2_1/c", "property": "electric field gradients and quadrupole couplings", "method": {"name": "r²SCAN+rVV10", "program": "dft", "known_error": "In our tests on 74 crystals, 83 quadrupole couplings of various elements lay typically 10% from the measured ones, and within 25% four times in five, though small ones can be far off."}, "notes": ["The gradients are for atoms at rest. Vzz is the tensor's principal value of largest size. A coupling is the size of eQVzz/h, for the isotope's tabulated quadrupole moment Q (Stone, IAEA, INDC(NDS)-0833, 2021). A site's number counts its element's sites in the structure's order.", "Spin–orbit coupling is left out, which can move the gradients at and beside Pb. In our tests it moved some heavy elements' by next to nothing, and Bi's in Bi₂Se₃ by over half.", "We haven't compared a gradient at Pb with measurement, so the known error doesn't cover it.", "The remaining notes are on the crystal's structure and ground state.", "The gap in r²SCAN+rVV10 is typically 20 to 30% too narrow, by our tests."], "caution": "Some of these results are doubtful; see the notes after them.", "values": {"sites": {"Cs1": {"Vzz_1e21_V_per_m2": 13.8, "asymmetry": 0.3, "isotope": "133Cs", "quadrupole_coupling_size_MHz": 1.15, "highest_NQR_line_MHz": 0.244}, "Cs2": {"Vzz_1e21_V_per_m2": 8.91, "asymmetry": 0.8, "isotope": "133Cs", "quadrupole_coupling_size_MHz": 0.739, "highest_NQR_line_MHz": 0.147}, "Cs3": {"Vzz_1e21_V_per_m2": -10.1, "asymmetry": 0.19, "isotope": "133Cs", "quadrupole_coupling_size_MHz": 0.835, "highest_NQR_line_MHz": 0.178}, "Cs4": {"Vzz_1e21_V_per_m2": 10.5, "asymmetry": 0.61, "isotope": "133Cs", "quadrupole_coupling_size_MHz": 0.871, "highest_NQR_line_MHz": 0.179}, "Pb": {"Vzz_1e21_V_per_m2": 5.07, "asymmetry": 0.88}, "O1": {"Vzz_1e21_V_per_m2": 12.3, "asymmetry": 0.06, "Vzz_axis": "towards a neighbouring Pb", "isotope": "17O", "quadrupole_coupling_size_MHz": 7.62, "highest_NQR_line_MHz": 2.28}, "O2": {"Vzz_1e21_V_per_m2": 11.9, "asymmetry": 0.14, "Vzz_axis": "towards a neighbouring Pb", "isotope": "17O", "quadrupole_coupling_size_MHz": 7.37, "highest_NQR_line_MHz": 2.2}, "O3": {"Vzz_1e21_V_per_m2": 12.2, "asymmetry": 0.12, "Vzz_axis": "towards a neighbouring Pb", "isotope": "17O", "quadrupole_coupling_size_MHz": 7.52, "highest_NQR_line_MHz": 2.25}, "O4": {"Vzz_1e21_V_per_m2": 11.1, "asymmetry": 0.01, "Vzz_axis": "towards a neighbouring Pb", "isotope": "17O", "quadrupole_coupling_size_MHz": 6.9, "highest_NQR_line_MHz": 2.07}}}, "structure": {"cell": {"a": 11.854, "b": 7.273, "c": 11.62, "beta": 111.54}, "sites": [["Cs", "4e", 0.0682, 0.0759, 0.2119], ["Cs", "4e", 0.1568, 0.6155, 0.0713], ["Cs", "4e", 0.3772, 0.6778, 0.8942], ["Cs", "4e", 0.4161, 0.1818, 0.7852], ["Pb", "4e", 0.2376, 0.1188, 0.9879], ["O", "4e", 0.0727, 0.2271, 0.9787], ["O", "4e", 0.2024, 0.5203, 0.3216], ["O", "4e", 0.3239, 0.5447, 0.6438], ["O", "4e", 0.3523, 0.1581, 0.5001]], "relaxed_in": "r²SCAN+rVV10", "starting_structure": "a calculated one from the Materials Project"}, "ground_state": {"method": "r²SCAN+rVV10", "program": "dft", "energy_above_hull_meV_per_atom": 0, "magnetic_order": "none"}, "notes_on_the_results": {"notes": ["By Löwdin's projections, O1's p orbital along the axis of Vzz holds 1.42 electrons, and the two across it 1.75 each on average; O2's p orbital along the axis of Vzz holds 1.43 electrons, and the two across it 1.74 each on average; O3's p orbital along the axis of Vzz holds 1.43 electrons, and the two across it 1.75 each on average. These counts move charge from anions to cations, so they compare only between sites with like neighbours, and to about 0.03 electron. In our tests such counts followed large changes of a gradient, but not always those of about 10%.", "Where the asymmetry is near 1, Vzz's sign and axis say little.", "The remaining notes are on the crystal's structure and ground state.", "Only estimates put some other structures of this formula higher, so one may still be lower. They rest partly on a stored DFT result in the DFT code's r²SCAN, shifted by a fit to the scale of the DFT code's r²SCAN+rVV10, and partly on a structure that a learned potential relaxed, and DFT didn't."]}, "run_times": {"this_property": ["r²SCAN+rVV10 single point with electric field gradients (36 atoms, 48 k-points): 30 s on 16 vCPUs (AMD EPYC).", "r²SCAN+rVV10 single point (36 atoms, 48 k-points): 52 s on 16 vCPUs (AMD EPYC).", "Together these used 22 vCPU-minutes."]}}